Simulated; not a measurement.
{"formula": "Cu2Ag2Au7", "space_group": "Imm2", "property": "optical response and colour of a metal", "method": {"name": "r²SCAN", "program": "dft", "known_error": "In our tests on 21 metals, its reflectance near 633 nm missed the measured one by 4 percentage points in the median, but by 19 to 28 in copper, TiN and AuAl₂, and in an earlier test by 38 in VN."}, "notes": ["The spectrum is that of independent particles, without local fields or spin–orbit coupling. The free electrons' damping isn't calculated, but taken as 0.1 eV. The transitions between bands are smeared by 0.1 eV, and their lifetimes, which would smooth peaks and dips, are left out.", "A reflectance is a flat surface's at normal incidence, and the colour is that of its mirror reflection in daylight. They and ε are means over polarisations. The film is free-standing and has that mean ε, and the sunlight is AM1.5G. The sphere is far smaller than the wavelength, and a value for a range is a mean over photon energy.", "r²SCAN puts the filled d bands of Au too high, so any transitions from them begin too low, in a true metal by some tenths of an eV.", "The lowest plasmon is taken as the first energy at which ε₁ rises through zero with an ε₂ under 2, or under 5 if that zero is sharp."], "structure": {"cell": {"a": 4.436, "b": 12.163, "c": 6.914}, "sites": [["Cu", "2a", 0, 0, 0], ["Cu", "2b", 0, 0.5, 0.1842], ["Ag", "4d", 0, 0.2046, 0.1893], ["Au", "2a", 0, 0, 0.3926], ["Au", "4d", 0, 0.1449, 0.7118], ["Au", "4d", 0, 0.3607, 0.9022], ["Au", "4d", 0, 0.3752, 0.4852]], "relaxed_in": "r²SCAN", "starting_structure": "a calculated one from the Alexandria database"}, "values": {"unscreened_plasma_energy_of_free_electrons_eV": 6.77, "least_unscreened_plasma_energy_over_polarisations_eV": 6.6, "polarisation_of_plasmon_and_onset": "none, as they are those of the mean ε", "lowest_plasmon_eV": null, "interband_onset_eV": null, "reflectance_percent": {"450 nm": 54, "550 nm": 63, "633 nm": 74, "650 nm": 76}, "permittivity_at_633_nm": {"ε1": -11, "ε2": 7.5}, "interband_ε2": {"0.5 eV": 127, "0.75 eV": 44, "1 eV": 18, "1.25 eV": 10, "1.5 eV": 6.8, "2 eV": 7.0, "3 eV": 7.0, "5 eV": 4.4}, "plasmonic_quality_−ε1/ε2_at_633_nm": 1.5, "colour_CIELAB": {"L*": 84, "a*": 4, "b*": 9, "C*": 10}, "sunlight_absorbed_by_an_opaque_piece_percent": 22, "daylight_through_a_10_nm_film_percent": 42, "width_of_hyperbolic_range_eV": 0.0, "absorption_of_a_small_sphere_in_water_um2_per_um3": {"400 to 700 nm": 29, "700 to 1350 nm": 2.0}, "mean_interband_ε2_from_800_to_2500_nm": 32}, "ground_state": {"method": "r²SCAN", "program": "dft", "energy_above_hull_meV_per_atom": 84, "magnetic_order": "none"}, "notes_on_the_results": {"notes": ["The free electrons' plasma energy is 6.77 eV (7.0 along a, 6.6 along b and 6.7 along c). The mean ε₁ first rises through zero at 5.93 eV, but with an ε₂ of 3.8 that is too damped to count as a plasmon. With such a loss a zero counts only if its width is under a fifth of its energy, and this one's width is more than that energy. The mean ε has no plasmon up to 23 eV.", "Up to 8 eV, the mean ε₂ of the transitions between bands has a local peak of 7.9 at 2.4 eV. It is already over 1 at 0.3 eV, the lowest energy that is looked at, so no onset is given.", "At 633 nm, depending on the polarisation, it reflects 73% along a, 72% along b and 77% along c, a contrast of 4 points by the unrounded values.", "The absorption of a small sphere of it in water has no strong, clear peak between 0.5 and 5 eV, but rises to 82 μm² per μm³ by 5 eV. The sphere's plasmon needs ε₁ near −3.5 and a small ε₂.", "From 5.82 eV to 6.01 eV, ε₁ is negative for one polarisation and positive for another. But to count as hyperbolic it has to be larger in size than ε₂ in both, and no such range is 0.05 eV wide. Within that stretch it comes nearest at 5.93 eV, where ε is 0.06 + 3.7i along a, 0.00 + 3.7i along b and −0.05 + 3.9i along c."]}, "run_times": {"this_property": ["r²SCAN single point with independent-particle optics (11 atoms, 320 k-points, 160-point k-mesh for the optics, 163 bands, k·p interpolation between the k-points): 3.9 min on 4 vCPUs (Intel Xeon)."]}}